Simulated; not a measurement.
{"formula": "Ga2MoO4(SeO3)2", "space_group": "Pnma", "property": "lattice thermal conductivity", "of": {"temperature_K": 600}, "method": {"name": "the phonons' Boltzmann equation with three-phonon, four-phonon and isotope scattering, and wave-like tunnelling between branches, on forces from r²SCAN", "program": "The DFT code, phono3py 4.13 and FourPhonon 1.3, with our own scripts for the force constants", "known_error": "Our test against measurement left out runs that failed such a check."}, "notes": ["An element's sites are numbered in the order in which the structure lists them.", "Wavevectors q are in the reciprocal axes of the conventional cell.", "The remaining notes are on the crystal's structure and ground state.", "In a wide-gap oxide of Ti, V, Nb, Ta, Mo or W, the gap in r²SCAN is typically 0 to 15% below the measured edge of absorption, by our tests."], "caution": "Some of these results are doubtful; see the notes after them.", "values": {"conductivity_W_per_m_K": null}, "structure": {"cell": {"a": 8.802, "b": 6.034, "c": 15.056}, "sites": [["Ga", "8d", 0.0025, 0.0061, 0.1478], ["Mo", "4c", 0.333, 0.25, 0.1634], ["Se", "4c", 0.2723, 0.25, 0.4931], ["Se", "4c", 0.3109, 0.25, 0.8076], ["O", "4c", 0.1101, 0.25, 0.7991], ["O", "4c", 0.1314, 0.25, 0.1101], ["O", "4c", 0.4051, 0.25, 0.5813], ["O", "4c", 0.4094, 0.25, 0.28], ["O", "8d", 0.0838, 0.5268, 0.6147], ["O", "8d", 0.1619, 0.5285, 0.9364], ["O", "8d", 0.161, 0.5285, 0.2395]], "relaxed_in": "r²SCAN", "starting_structure": "a measured one from the Crystallography Open Database"}, "ground_state": {"method": "r²SCAN", "program": "dft", "energy_above_hull_meV_per_atom": 0, "magnetic_order": "none"}, "notes_on_the_results": {"notes": ["The conductivity isn't settled, since the mesh of phonons is too coarse for it.", "The solution itself came to 1.69 W/(m K), as a mean over directions. That and the figures below may be far off, and count as no values. The force constants were fitted to the forces in 36 randomly displaced supercells, with Born charges found by perturbation theory with r²SCAN.", "By direction, the solution came to 1.50 W/(m K) along a, 2.32 along b and 1.25 along c.", "The heat capacity is 2.83 MJ/(m³ K). In displacements as large as classical thermal motion's, the cubic forces are 19% of the harmonic ones. The strongest bonds set that figure, which says little of a loosely held atom. Over all the modes, most of which carry little heat, the phonons' widths are on average 5.2% of their frequencies. Four-phonon collisions make 15% of the scattering of those that carry the heat.", "Half of the heat is carried by phonons below 39 cm⁻¹, and nine tenths below 147, in a spectrum that reaches 994. Half is carried by free paths of over 18 nm, in modes that hold 0.49% of the heat capacity. Half is carried by phonons that are faster than 2.5 km/s, and half by those that live longer than 7.5 ps. These medians follow whichever modes still carry the heat, so more scattering can raise them.", "By frequency, in steps of 50 cm⁻¹ from zero, the shares of the heat are 66, 21, 3, 2, 1, 1 and 1%, with 5% above 350. By branch, counted from the lowest at each wavevector, the first 6 carry 22, 26, 10, 14, 7 and 3%, and the other 174 together 17%.", "These are the 8 modes with the largest shares of the heat on this mesh of 75 wavevectors, each with its number of equivalent wavevectors, its frequency, speed and lifetime, and their joint share: branch 4 at q = (1/5, 0, 1/3), ×4, 39 cm⁻¹, 3.4 km/s, 12 ps, 4.3%; branch 3 at q = (1/5, 0, 0), ×2, 27 cm⁻¹, 3.2 km/s, 22 ps, 4.2%; branch 2 at q = (1/5, 1/5, 1/3), ×8, 40 cm⁻¹, 2.7 km/s, 7.8 ps, 4.1%; branch 2 at q = (1/5, 0, 0), ×2, 22 cm⁻¹, 2.9 km/s, 25 ps, 3.6%; branch 1 at q = (1/5, 1/5, 0), ×4, 35 cm⁻¹, 2.6 km/s, 11 ps, 3.2%; branch 2 at q = (0, 1/5, 0), ×2, 34 cm⁻¹, 2.9 km/s, 13 ps, 3.1%; branch 2 at q = (0, 0, 1/3), ×2, 23 cm⁻¹, 3.0 km/s, 18 ps, 3.0%; branch 2 at q = (1/5, 0, 1/3), ×4, 32 cm⁻¹, 2.8 km/s, 12 ps, 3.0%. The modes nearest Γ also stand for the longer waves that the mesh misses, so their shares, and those of the lowest frequencies, depend on the mesh.", "It would be 14% higher without four-phonon scattering, 1% higher with one isotope of each element, and the same by relaxation times. Tunnelling between modes gives 31% of it, or 0.53 W/(m K), which is left out of the shares of the heat above. Our own correction for the longest sound waves, which phono3py's mesh samples poorly, gives 14% of the conductivity. In grains of 100 nm, whose walls scatter every phonon, it is 1.45 W/(m K), or 86% as much. That includes 0.53 W/(m K) of tunnelling, which was calculated again with the walls' scattering added to the modes' widths. Of the heat in those grains, tunnelling aside, half is carried below 44 cm⁻¹ and nine tenths below 201, and the lowest three branches carry 54%. With tunnelling, the conductivity within such a grain is 1.25 W/(m K) along a, 2.05 along b and 1.06 along c. Tunnelling isn't calculated again for the mean values without four-phonon scattering and with one isotope of each element, but is held at 0.53 W/(m K).", "By the fitted force constants, the lowest optical mode at Γ is 27 cm⁻¹, moving the atoms mostly along a, with 29% of its kinetic energy on O, 26% on Se (18% on Se2), 25% on Ga and 20% on Mo; and the lowest mode of the waves that double the cell, at q = (0, 0, 1/2), is 20 cm⁻¹, moving the atoms mostly along a, with 29% of its kinetic energy on O, 27% on Se (16% on Se2 and 11% on Se1), 25% on Ga and 18% on Mo. Under 40 cm⁻¹ the fit can be off by tens of cm⁻¹, and can hide a weak instability. A mode can be low because its atoms are heavy, so these shares needn't show which atom is held most loosely.", "At 600 K its phonons are strongly damped. Heat then also shifts their frequencies, which is left out, and can change the value by a third or more.", "A separate calculation of its harmonic spectrum, by frozen waves, found no imaginary mode at its own wavevectors."]}, "run_times": {"this_property": ["Drawing of randomly displaced supercells: 6 s on 4 vCPUs (AMD EPYC).", "r²SCAN single point, 40 runs: from 15 s (180 atoms, 2 k-points) to 82 s (300 atoms, 2 k-points) on 16 vCPUs (AMD EPYC), summing to 27 min.", "r²SCAN DFPT permittivity and Born charges with their ground state (60 atoms, 12 k-points, further k-points of its own for the field's response): 43 s on 16 vCPUs (AMD EPYC).", "phono3py and FourPhonon, phonon Boltzmann transport with three-phonon scattering and randomly sampled four-phonon processes, after a fit of force constants to given forces (60 atoms, 75 three-phonon q-points): 16 min on 16 vCPUs (AMD EPYC).", "Together these used 12 vCPU-hours."]}}